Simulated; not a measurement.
{"formula": "C15H21NO2", "space_group": "P-1", "property": "Bader charges", "method": {"name": "r²SCAN+rVV10, with Bader's analysis of the density", "program": "our DFT code", "known_error": "In our tests on over 100 crystals, our DFT code's and VASP's mean charges of an element differed by 0.01 e in the median, and by about 0.3 e at most, in perchlorates, where our DFT code's match a calculation with all the electrons."}, "notes": ["Sites are numbered by element in the order of the structure's list, and are given only where an element's atoms differ by 0.05 e or more.", "A Bader charge is not an oxidation state: in a salt it's usually smaller, and in an alloy it also counts how the atoms share the space.", "Our own script averages the atoms' charges, and gives any maximum of the density on a bond between two like atoms of a non-metal or metalloid to those atoms.", "The remaining notes are on the crystal's structure and ground state.", "In a crystal of molecules, the gap in r²SCAN+rVV10 was typically 35 to 45% narrower than by G₀W₀ in our tests."], "values": {"mean_charges_e": {"C": 0.14, "H": 0.07, "O": -1.22, "N": -1.28}, "charges_of_unlike_sites_e": {"C1": 0.08, "C2": 0.9, "C3": 0.0, "C4": -0.04, "C5": -0.05, "C6": -0.06, "C7": -0.02, "C8": -0.05, "C9": -0.02, "C10": -0.04, "C11": 0.07, "C12": 1.49, "C13": -0.03, "C14": -0.04, "C15": -0.02, "H1": 0.01, "H2": 0.02, "H3": 0.0, "H4": 0.0, "H5": 0.0, "H6": 0.45, "H7": 0.05, "H8": 0.05, "H9": 0.01, "H10": 0.01, "H11": 0.09, "H12": 0.03, "H13": 0.01, "H14": 0.62, "H15": 0.02, "H16": 0.03, "H17": 0.06, "H18": 0.02, "H19": 0.0, "H20": 0.02, "H21": 0.05, "O1": -1.19, "O2": -1.25}, "mean_basin_volumes_Å3": {"C": 9.0, "H": 6.3, "O": 15.6, "N": 11.5}}, "structure": {"cell": {"a": 6.003, "b": 10.917, "c": 11.116, "alpha": 118.12, "beta": 101.68, "gamma": 90.8}, "sites": [["C", "2i", 0.0131, 0.1266, 0.2924], ["C", "2i", 0.0507, 0.7266, 0.6819], ["C", "2i", 0.0657, 0.1323, 0.4363], ["C", "2i", 0.0389, 0.3545, 0.0305], ["C", "2i", 0.0945, 0.7102, 0.8133], ["C", "2i", 0.083, 0.338, 0.1494], ["C", "2i", 0.1814, 0.3059, 0.6942], ["C", "2i", 0.1823, 0.6775, 0.053], ["C", "2i", 0.1892, 0.9867, 0.8032], ["C", "2i", 0.2164, 0.0896, 0.2239], ["C", "2i", 0.2507, 0.2501, 0.5534], ["C", "2i", 0.2789, 0.3761, 0.5313], ["C", "2i", 0.3157, 0.7433, 0.8985], ["C", "2i", 0.3592, 0.7269, 0.0174], ["C", "2i", 0.4851, 0.1974, 0.5674], ["H", "2i", -0.0227, 0.6465, 0.3084], ["H", "2i", 0.0944, 0.8568, 0.5295], ["H", "2i", 0.1166, 0.0314, 0.4226], ["H", "2i", 0.1527, 0.219, 0.7146], ["H", "2i", 0.134, 0.0888, 0.8261], ["H", "2i", 0.1714, 0.466, 0.4141], ["H", "2i", 0.2165, 0.6637, 0.1451], ["H", "2i", 0.178, 0.3938, 0.0042], ["H", "2i", 0.1682, 0.0733, 0.1167], ["H", "2i", 0.2476, 0.9879, 0.9035], ["H", "2i", 0.2565, 0.3652, 0.2136], ["H", "2i", 0.3152, 0.3848, 0.78], ["H", "2i", 0.2668, -0.0087, 0.2173], ["H", "2i", 0.3172, 0.6264, 0.6287], ["H", "2i", 0.3339, 0.9728, 0.7546], ["H", "2i", 0.3655, 0.1693, 0.2811], ["H", "2i", 0.4549, 0.7808, 0.8708], ["H", "2i", 0.3826, 0.7153, 0.3594], ["H", "2i", 0.4787, 0.1227, 0.6066], ["H", "2i", 0.4672, 0.8542, 0.5331], ["H", "2i", 0.532, 0.7531, 0.0824], ["O", "2i", 0.2464, 0.7066, 0.6258], ["O", "2i", 0.4234, 0.4784, 0.6176], ["N", "2i", 0.143, 0.3777, 0.4204]], "relaxed_in": "r²SCAN+rVV10", "starting_structure": "a measured one from the Crystallography Open Database"}, "ground_state": {"method": "r²SCAN+rVV10", "program": "our DFT code", "energy_above_hull_meV_per_atom": 106, "magnetic_order": "none"}, "notes_on_the_results": {"notes": ["The remaining notes are on the crystal's structure and ground state.", "Its volume ends 8% smaller than in the measured structure from which it began. The calculation leaves out thermal and zero-point expansion."]}, "run_times": {"this_property": ["Our DFT code, r²SCAN+rVV10 single point with Bader charges (78 atoms, 72 k-points): 37 s on 16 vCPUs (AMD EPYC)."]}}